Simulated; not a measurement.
{"material": "amorphous Hf₅₅Al₂₅Si₁₃Ti₇ oxide", "nominal_atomic_percent": {"Al": 8.7, "Hf": 19.13, "O": 65.22, "Si": 4.52, "Ti": 2.43}, "how_its_cells_were_made": "The learned potential PET-MAD-S 1.6 cooled 6 melts of about 99 atoms (starting temperature 3600 to 4300 K) at 80 to 96 K/ps, with its pressure corrected to DFT's, to 45% of their starting temperature, and then to 300 K in a few ps. VASP, in r²SCAN+rVV10 without spin, then relaxed each glass's atoms and volume at 0 K. Springs kept the hot anions from pairing. So fast a quench leaves more disorder than a real glass has, and the composition may really crystallise or unmix.", "cell": "Number 3 of 6. One cell's values scatter about the glass's.", "atoms_in_the_cell": {"Al": 8, "Hf": 19, "O": 64, "Si": 5, "Ti": 2}, "structure": {"method": "A learned potential's quench, last relaxed in r²SCAN+rVV10 by our DFT code.", "cubic_cell_side_angstrom": 10.613, "positions_angstrom": {"Al": [[6.89, 9.22, 3.36], [1.07, 4.15, 0.65], [3.95, 4.63, 5.94], [5.97, 3.32, 7.37], [6.32, 6.32, 7.58], [9.33, 10.57, 4.33], [5.34, 4.2, 2.98], [1.52, 6.07, 9.43]], "Hf": [[7.6, 1.71, 2.66], [1.15, 1.04, 5.12], [4.35, 0.88, 2.77], [9.67, 1.96, 9.82], [9.3, 4.63, 7.56], [4.32, 0.93, 7.69], [7.22, 4.13, 10.51], [2.13, 0.84, 0.13], [8.22, 8.22, 6.39], [8.08, 1.34, 6.58], [4.05, 3.62, 10.4], [4.65, 7.88, 2.09], [10.08, 6.46, 1.84], [1.49, 6.44, 5.71], [4.44, 8.18, 5.8], [1.91, 3.16, 7.63], [7.26, 7.57, 0.12], [10.54, 3.87, 4.11], [1.9, 9.13, 3.18]], "O": [[4.69, 5.88, 2.4], [0.57, 5.89, 0.26], [8.49, 3.52, 3.35], [1.41, 5.49, 4.02], [5.55, 4.92, 6.8], [7.86, 3.37, 6.98], [8.13, 6.24, 7.23], [7.92, 1.15, 4.6], [9.2, 5.94, 3.66], [10.34, 7.69, 6.03], [9.18, 7.93, 0.68], [3.63, 1.78, 1.14], [8.18, 9.1, 4.58], [5.6, 3.9, 1.14], [5.26, 8.64, 3.99], [9.42, 0.13, 0.14], [0.14, 4.41, 2.15], [2.33, 8.31, 5.02], [7.34, 9.99, 7.16], [2.94, 10.3, 9.21], [1.4, 2.98, 5.51], [6.22, 0.08, 2.62], [0.41, 6.46, 8.11], [10.35, 4.9, 5.91], [9.02, 4.02, 9.57], [0.26, 8.09, 2.51], [10.45, 1.9, 3.83], [5.06, 7.71, 0.09], [8.77, 10.49, 2.58], [6.76, 8.05, 2.03], [4.22, 9.95, 6.6], [7.27, 9.18, 9.74], [6.92, 6.01, 9.48], [9.88, 0.46, 6.07], [2.73, 4.36, 1.37], [2.8, 0.54, 3.99], [2.06, 0.89, 7.07], [3.88, 4.18, 4.09], [2.72, 7.29, 2.5], [5.61, 0.37, 9.08], [4.25, 5.42, 9.72], [3.15, 2.21, 9.16], [8.09, 2.42, 0.76], [10.53, 2.86, 7.98], [5.86, 3.33, 9.18], [6.04, 1.65, 6.78], [5.72, 2.43, 3.17], [2.37, 5.0, 6.92], [1.14, 10.23, 1.37], [1.26, 8.96, 7.69], [3.67, 9.69, 2.0], [9.25, 8.56, 8.17], [4.85, 7.34, 8.05], [0.63, 0.58, 9.19], [8.15, 1.08, 8.71], [0.75, 2.4, 0.36], [6.36, 7.56, 6.19], [6.57, 5.11, 3.82], [1.85, 4.32, 9.48], [3.97, 2.98, 6.86], [0.37, 10.03, 4.09], [8.0, 5.48, 1.46], [3.64, 6.35, 5.44], [2.62, 7.38, 9.58]], "Si": [[4.18, 7.01, 9.49], [10.6, 7.98, 7.63], [7.07, 10.42, 8.76], [7.97, 5.05, 3.12], [1.65, 10.41, 8.23]], "Ti": [[9.92, 9.64, 1.35], [2.96, 5.43, 2.89]]}}, "density": {"method": "The volume that VASP's r²SCAN+rVV10 gave after the learned potential's quench.", "known_error": "It was 4% from the measured density (root mean square) in 45 oxide glasses and dense films.", "g_per_cm3": 6.76}, "thermal_conductivity": {"method": "Calculated by the harmonic theory of Allen and Feldman, in r²SCAN+rVV10 without spin, by our plane-wave PAW DFT code. That relaxed the cell's atoms again at its volume, to 0.003 eV/Å, and found its force constants by perturbation theory, at 500 eV and Γ. They were interpolated to 4×4×4 wavevectors, with the long-ranged forces of the Born charges. A mode's diffusivity sums its couplings to the others by the heat flux, and we gave that sum's delta function a Gaussian's standard deviation of 1.3 meV, which is four spacings of the lower half of the modes. The modes have Bose–Einstein statistics, and the structure is frozen at every temperature. Anharmonicity, the long free paths of sound waves, any electrons' heat and a film's interfaces are left out.", "known_error": "It usually reads low, and it failed its check on films. For about 55 bulk oxide glasses at room temperature, it gave a median 0.8 of the measured value, and 0.65 to 1.1 for eight in ten. About a quarter of those were measured as diffusivities, which we multiplied by our own heat capacities. For 19 oxide and nitride films the median was 0.8 too, but that range was 0.5 to 1.6, and it predicted the changes between one laboratory's films no better than assuming none. In–Zn and In–Ga–Zn oxides read 0.45 to 0.75, and no oxide of Hf or Zr could be checked. Other temperatures are nearly unchecked, and the cold values can be much lower still, as Si₃N₄'s was at 100 K.", "at_300_k_w_per_m_k": 0.772, "along_x_y_and_z_at_300_k_w_per_m_k": [0.845, 0.772, 0.698], "by_temperature_w_per_m_k": {"100 K": 0.356, "150 K": 0.506, "200 K": 0.622, "250 K": 0.708, "300 K": 0.772, "400 K": 0.854, "500 K": 0.9, "600 K": 0.929}}, "dielectric_response": {"method": "Perturbation theory in r²SCAN+rVV10 by our DFT code, on a shifted 2×2×2 mesh, with the ions' part from the harmonic modes at Γ. One soft mode can dominate that part in a cell.", "known_error": "These weren't themselves checked against measurements. In 356 oxide cells both constants were a median 2% above those of a method in VASP, whose static constant erred by about 25% against measured oxides. That one was 1.6 to 1.8 times too high for five of nine films with much La or Zr, and only 0.4 to 0.6 of the four highest measured constants, those of Nb₂O₅, SrTa₂O₆, LaLuO₃ and a bismuth borate.", "electronic_dielectric_constant": 3.73, "static_dielectric_constant": 14.9, "mean_born_charges_e": {"Al": 2.99, "Hf": 4.89, "O": -2.22, "Si": 3.34, "Ti": 4.4}}, "run_times": ["r²SCAN+rVV10 relaxation, perturbation theory with a field and Allen–Feldman sums in our DFT code (98 atoms): 1,124 s on 16 vCPUs (AMD EPYC)."]}